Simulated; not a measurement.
{"material": "amorphous Zn₅₄Ge₂₀Sn₁₈In₈ oxide", "family": "amorphous oxide semiconductors", "design": {"base": "Zn", "second": "In", "second_percent": 8, "third": "Sn", "third_percent": 18, "fourth": "Ge", "fourth_percent": 20}, "nominal_atomic_percent": {"Ge": 8.26, "In": 3.31, "O": 58.68, "Sn": 7.44, "Zn": 22.31}, "method": "One cell of this glass, which learned potentials quenched from the melt and DFT then relaxed. One cell's values scatter about the glass's. Springs kept the hot anions from pairing. So fast a quench leaves more disorder than a real glass has, and the composition may really crystallise or unmix. VASP then calculated the cells in r²SCAN+rVV10 at one k-point, without spin. A cell counts as relaxed if no force is over 0.15 eV/Å. A learned potential proposes how the ions follow a strain or a field, and directions in which it slides are pinned. That can leave one cell's modulus a fifth too high. The moduli are Voigt's averages, an upper bound. Neighbours are counted within 1.32 times the cation's usual distance to its three nearest anions, and their means are over the cations. The mean bond length averages each kind of bond's median. The formation energy is from the elements' crystals and molecules, whose runs had their own cutoff and k-meshes, with no correction. The electrons' responses are plain r²SCAN's. ε∞ is from our DFT code, by perturbation theory on a 3×3×3 mesh, with the cells as VASP had relaxed them. The ions' part of κ is VASP's, with Born charges from a finite field at one k-point. The spectrum is VASP's, of independent electrons on a 3×3×3 mesh, with the empty bands raised by HSE06's shift. Tauc's line is fitted where α is 30,000 to 200,000 per cm, and no gap is given where it ends well below the cells' lowest transitions. The index is at 633 nm, from our DFT code's ε∞, with that spectrum's dispersion.", "check_against_measurements": {"summary": "Against measurements on dense films and bulk glasses of oxides and oxynitrides, this method's mean error, and its root-mean-square error in a change, were: density 1% low and 5% (45 cases); Young's modulus 18% low and 21% (29 cases); index 1% high and 3% (34 cases); dielectric constant κ 3% low and 37% (76 cases); Tauc gap 13% low and 23% (31 cases, and 1 with no value). Over amorphous materials of all sorts, they were 1% high and 2% for 50 bond lengths, and 1% high and 13% for 53 coordination numbers. No formation energy or thermal conductivity was compared. Those cases had ε∞ from VASP's finite field at one k-point, so the index and κ with our DFT code's ε∞ haven't been compared with measurements.", "properties": {"density": {"bar": "met", "least_change_taken_as_resolved": "12%"}, "Young's modulus": {"bar": "missed, with an error in a change of 21% (23% among films), against a bar of 11% and 64% for predicting no change", "least_change_taken_as_resolved": "26%"}, "refractive index": {"bar": "missed, with an error in a change of 4.1% among films, against a bar of 3.5% and 19% for predicting no change", "least_change_taken_as_resolved": "7%"}, "dielectric constant κ": {"bar": "missed, with an error in a change of 37% (45% among films), against a bar of 15% and 90% for predicting no change", "least_change_taken_as_resolved": "57%"}, "mean bond length": {"bar": "missed, with an error in a change of 2.7% among films, against a bar of 2% and 22% for predicting no change", "least_change_taken_as_resolved": "4%"}, "mean coordination number": {"bar": "missed, with an error in a change of 13% (15% among films), against a bar of 10% and 69% for predicting no change", "least_change_taken_as_resolved": "17%"}}}, "atoms_in_the_cell": {"Ge": 9, "In": 2, "O": 60, "Sn": 8, "Zn": 23}, "density_g_per_cm3": 5.667, "youngs_modulus_gpa": 91.763, "mean_coordination": 4.667, "mean_bond_length_angstrom": 1.98, "formation_energy_ev_per_atom": -1.685, "static_dielectric_constant": 13.147, "refractive_index": 2.03, "bulk_modulus_gpa": 101.258, "shear_modulus_gpa": 34.012, "electronic_dielectric_constant": 3.946, "hse06_gap_between_levels_at_gamma_ev": 2.57, "failures": [], "structure_from_the_learned_potential": {"cubic_cell_side_angstrom": 10.81, "positions_angstrom": {"Ge": [[8.809, 6.651, 3.732], [6.521, 5.377, 9.018], [2.954, 0.881, 6.496], [3.288, 9.298, 1.1], [7.189, 9.984, 7.967], [2.837, 3.726, 10.244], [10.494, 2.5, 6.589], [0.542, 6.913, 5.399], [0.284, 7.127, 10.367]], "In": [[10.525, 2.269, 0.558], [5.706, 9.578, 4.839]], "O": [[10.479, 0.837, 7.105], [9.183, 9.073, 1.107], [3.466, 7.957, 0.036], [1.688, 0.458, 5.276], [9.463, 8.228, 3.95], [4.719, 7.738, 5.212], [10.374, 5.844, 4.112], [8.84, 0.906, 1.962], [10.101, 4.132, 1.663], [5.02, 3.612, 3.329], [4.153, 3.189, 0.538], [3.19, 2.711, 5.746], [6.065, 1.039, 1.136], [3.447, 1.265, 2.977], [7.458, 6.041, 7.615], [5.935, 2.745, 5.875], [3.796, 10.675, 0.102], [2.267, 4.738, 3.178], [5.089, 6.364, 9.0], [5.652, 9.849, 8.915], [0.266, 3.103, 5.057], [4.194, 8.945, 2.587], [9.431, 6.828, 9.955], [7.88, 0.158, 9.729], [10.79, 0.575, 10.194], [8.24, 2.863, 3.997], [8.685, 9.038, 8.411], [4.358, 0.254, 5.563], [6.264, 3.656, 8.636], [3.102, 7.841, 8.046], [4.806, 5.262, 6.382], [1.622, 2.519, 10.302], [2.692, 5.206, 0.442], [0.005, 10.174, 3.575], [6.347, 0.965, 3.961], [1.769, 9.852, 1.788], [4.928, 6.221, 2.625], [0.703, 3.195, 7.806], [8.721, 0.056, 4.96], [3.279, 4.306, 8.659], [0.563, 7.041, 1.282], [0.364, 8.465, 6.335], [7.23, 5.661, 10.54], [7.578, 5.891, 4.816], [1.632, 7.548, 4.06], [7.038, 3.833, 1.705], [10.107, 6.082, 6.749], [0.472, 8.759, 9.656], [3.969, 1.671, 7.889], [0.675, 2.032, 2.419], [6.959, 9.111, 3.249], [8.783, 3.053, 6.702], [6.439, 8.434, 0.347], [1.181, 6.042, 9.351], [8.982, 2.991, 10.148], [7.29, 0.865, 7.393], [1.791, 5.758, 6.086], [7.961, 6.401, 2.249], [2.25, 10.739, 7.894], [6.775, 8.96, 6.55]], "Sn": [[8.795, 9.987, 3.051], [7.655, 1.665, 5.554], [7.252, 2.022, 2.348], [1.594, 0.526, 3.23], [4.654, 2.01, 4.433], [4.675, 3.514, 7.328], [3.876, 4.626, 2.016], [9.573, 9.889, 10.108]], "Zn": [[6.574, 5.012, 3.185], [9.099, 7.196, 8.014], [3.982, 0.042, 8.993], [8.465, 4.434, 0.532], [3.11, 6.476, 9.505], [0.804, 5.099, 7.747], [4.204, 1.395, 1.189], [10.084, 3.076, 3.38], [5.869, 7.912, 2.106], [0.692, 5.34, 2.226], [0.575, 8.448, 2.663], [8.084, 7.356, 0.494], [8.54, 4.93, 6.278], [7.836, 2.081, 8.971], [10.566, 10.244, 5.656], [6.505, 10.332, 0.159], [1.965, 4.094, 4.967], [0.998, 1.33, 8.75], [3.525, 7.387, 3.723], [1.518, 8.837, 7.894], [3.567, 6.71, 6.638], [5.132, 8.131, 9.7], [6.204, 6.795, 6.17]]}}, "structure_relaxed_by_dft": {"cubic_cell_side_angstrom": 10.798, "positions_angstrom": {"Ge": [[8.803, 6.632, 3.724], [6.516, 5.368, 9.007], [2.938, 0.889, 6.494], [3.29, 9.292, 1.095], [7.191, 9.97, 7.959], [2.83, 3.732, 10.23], [10.486, 2.479, 6.589], [0.534, 6.908, 5.385], [0.29, 7.114, 10.352]], "In": [[10.503, 2.277, 0.568], [5.692, 9.571, 4.831]], "O": [[10.45, 0.818, 7.121], [9.2, 9.055, 1.127], [3.46, 7.944, 0.032], [1.672, 0.46, 5.272], [9.453, 8.21, 3.973], [4.717, 7.73, 5.192], [10.37, 5.819, 4.093], [8.82, 0.895, 1.946], [10.085, 4.146, 1.658], [5.011, 3.595, 3.323], [4.167, 3.196, 0.516], [3.181, 2.707, 5.741], [6.036, 1.03, 1.159], [3.428, 1.266, 2.973], [7.458, 6.034, 7.609], [5.918, 2.743, 5.861], [3.791, 10.668, 0.087], [2.279, 4.722, 3.176], [5.077, 6.35, 8.993], [5.65, 9.828, 8.904], [0.26, 3.105, 5.057], [4.203, 8.944, 2.584], [9.423, 6.795, 9.944], [7.873, 0.16, 9.722], [10.782, 0.575, 10.209], [8.218, 2.868, 4.0], [8.683, 9.019, 8.413], [4.337, 0.242, 5.559], [6.264, 3.64, 8.622], [3.112, 7.861, 8.024], [4.803, 5.26, 6.373], [1.619, 2.519, 10.315], [2.683, 5.207, 0.452], [10.794, 10.157, 3.569], [6.336, 0.955, 3.966], [1.769, 9.851, 1.783], [4.926, 6.214, 2.626], [0.727, 3.177, 7.794], [8.717, 0.072, 4.958], [3.266, 4.306, 8.636], [0.574, 7.034, 1.28], [0.362, 8.456, 6.332], [7.2, 5.662, 10.543], [7.569, 5.872, 4.81], [1.623, 7.543, 4.041], [7.028, 3.829, 1.703], [10.098, 6.074, 6.724], [0.472, 8.751, 9.648], [3.973, 1.668, 7.886], [0.657, 2.046, 2.429], [6.957, 9.1, 3.253], [8.771, 3.044, 6.707], [6.448, 8.433, 0.35], [1.186, 6.022, 9.335], [8.975, 2.999, 10.125], [7.267, 0.867, 7.385], [1.8, 5.764, 6.072], [7.945, 6.399, 2.241], [2.242, 10.727, 7.893], [6.777, 8.947, 6.534]], "Sn": [[8.786, 9.974, 3.06], [7.637, 1.668, 5.555], [7.238, 2.018, 2.348], [1.574, 0.535, 3.229], [4.639, 1.996, 4.425], [4.669, 3.512, 7.314], [3.884, 4.622, 2.009], [9.562, 9.882, 10.114]], "Zn": [[6.57, 4.99, 3.2], [9.098, 7.183, 7.999], [3.979, 0.024, 8.965], [8.455, 4.446, 0.53], [3.108, 6.475, 9.463], [0.819, 5.086, 7.724], [4.175, 1.403, 1.177], [10.058, 3.116, 3.387], [5.885, 7.89, 2.111], [0.714, 5.333, 2.216], [0.567, 8.444, 2.641], [8.086, 7.35, 0.487], [8.532, 4.915, 6.281], [7.824, 2.091, 8.951], [10.556, 10.227, 5.661], [6.489, 10.332, 0.16], [1.965, 4.092, 4.964], [1.009, 1.325, 8.767], [3.514, 7.377, 3.705], [1.51, 8.831, 7.889], [3.568, 6.727, 6.606], [5.138, 8.115, 9.697], [6.204, 6.785, 6.154]]}}, "run_times": ["r²SCAN response to a field in our DFT code, 4 runs (99 to 102 atoms): 27 to 30 s each on one H100."]}